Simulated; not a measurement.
{"formula": "Cu2GaSe3", "space_group": "Imm2", "property": "Bader charges", "method": {"name": "r²SCAN, with Bader's analysis of the density", "program": "our DFT code", "known_error": "In our tests on over 100 crystals, our DFT code's and VASP's mean charges of an element differed by 0.01 e in the median, and by about 0.3 e at most, in perchlorates, where our DFT code's match a calculation with all the electrons."}, "notes": ["Sites are numbered by element in the order of the structure's list, and are given only where an element's atoms differ by 0.05 e or more.", "A Bader charge is not an oxidation state: in a salt it's usually smaller, and in an alloy it also counts how the atoms share the space.", "Our own script averages the atoms' charges, and gives any maximum of the density on a bond between two like atoms of a non-metal or metalloid to those atoms.", "Electrons between the atoms, as in an electride, count as an atom's unless the density has a maximum there."], "values": {"mean_charges_e": {"Cu": 0.47, "Ga": 1.04, "Se": -0.66}, "charges_of_unlike_sites_e": {"Se1": -0.7, "Se2": -0.64}, "mean_basin_volumes_Å3": {"Cu": 14.7, "Ga": 14.8, "Se": 27.8}}, "structure": {"cell": {"a": 3.871, "b": 11.78, "c": 5.595}, "sites": [["Cu", "4d", 0, 0.3314, 0], ["Ga", "2a", 0, 0, 0.0171], ["Se", "2b", 0, 0.5, 0.2477], ["Se", "4d", 0, 0.1702, 0.2554]], "relaxed_in": "r²SCAN", "starting_structure": "a calculated one from the Alexandria database"}, "ground_state": {"method": "r²SCAN", "program": "our DFT code", "energy_above_hull_meV_per_atom": 0, "magnetic_order": "none"}, "run_times": {"this_property": ["Our DFT code, r²SCAN single point with Bader charges (6 atoms, 648 k-points): 34 s on 4 vCPUs (AMD EPYC)."]}}